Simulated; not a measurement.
{"formula": "Ti3Se2", "space_group": "I4/mmm", "property": "band gap", "method": {"name": "HSE06, without phonons or spin–orbit coupling", "program": "dft", "known_error": "In our tests HSE06 closed several narrow gaps, of up to 0.3 eV, and an optical one of 0.75 eV. A zero can also be false where the real crystal has a lower symmetry."}, "notes": ["The calculation keeps the crystal's symmetry, so it could miss a gap that needs orbitals or charges to order, or atoms to pair."], "structure": {"cell": {"a": 3.358, "c": 16.481}, "sites": [["Ti", "2a", 0, 0, 0], ["Ti", "4e", 0, 0, 0.4014], ["Se", "4e", 0, 0, 0.1605]], "relaxed_in": "r²SCAN+rVV10", "starting_structure": "a guess, made by putting other elements into a known structure and scaling its cell"}, "values": {"band_gap_eV": 0.0}, "ground_state": {"method": "r²SCAN+rVV10", "program": "dft", "energy_above_hull_meV_per_atom": 43, "band_gap_eV": 0.0, "magnetic_order": "none"}, "run_times": {"this_property": ["HSE06 single point with band energies (5 atoms, 144 k-points, bands at 7 k-points): 12 min on 16 vCPUs (AMD EPYC).", "HSE06 single point (5 atoms, 144 k-points): 9.5 min on 16 vCPUs (AMD EPYC).", "Together these used 5.7 vCPU-hours."]}}